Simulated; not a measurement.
{"material": "amorphous SiO₂/largely crystalline HfO₂ with an oxide layer of 50% Mg and 50% V, at 3.6×10¹⁴ cations/cm²", "family": "thinner and thicker dipole layers between amorphous silica and largely crystalline hafnia", "design": {"dopant": "V", "codopant": "Mg", "share": 50, "cations": 4}, "added_cations_1e14_per_cm2": {"Mg": 1.81, "V": 1.81}, "method": "Learned potentials made this structure. NEP89 quenched the two films, and PET-MAD relaxed them, and then, with every mass set to 25 u, melted the middle of the stack at 5000 K, held it at 3200 K for 4.5 ps, cooled it to 1400 K in 9 ps and then to 100 K, and relaxed it. r²SCAN at 500 eV (PAW, Γ point, dipole correction) then relaxed it for up to 12 steps, towards 0.12 eV/Å. Atoms tagged 0 stayed where the potentials put them, and those tagged 2 moved as one body. The undoped stacks' and crystalline oxides' values were calculated beforehand in the DFT code, with the same PAW files. A threshold shift is the vacuum step of a blank, which is the same stack with a layer of HfO₂, less this stack's. The blank's layer has as many cations as this one. What HSE06 adds to the blank is taken from a blank with eight. No cell was tested for whether bonds still join the silica to the hafnia.", "check_against_measurements": "At this dose the method failed its check. With La, Al and Y, mean shifts from the blank were 0.165 V off, where predicting no shift gives 0.166, though the three came out in the measured order. From the stack with no layer, which wasn't the check's zero, they were 0.05 V off. The measured values were interpolated or scaled from other doses, and the other elements and quantities are unchecked at this one. Measured with Mg alone, in other stacks: −0.2 V (Ritzenthaler et al., ICICDT 2015) and −0.5 V (Sato et al., VLSI Symposium 2008), both at unknown doses. No measured shift was compared for V.", "limits": "There is no silicon channel, gate metal or fixed charge, and the layer was put at the interface by hand. The potentials have no explicit long-range electrostatics. PET-MAD's energies favour large dipoles more than r²SCAN's do, so it probably exaggerates differences between layers. The slab's free faces can set its gap. The melt's height is fixed by an assumed volume for each oxide, which the added thickness mostly repeats.", "note": "This is one small glass. Its step scatters from glass to glass by 0.6 to 1.2 V, depending on the layer, so only the mean of many is a prediction. A state's shares are as the DFT code divides it among the atoms, and another division would give other shares.", "zero_of_the_shifts": "The blank only adds HfO₂ to HfO₂, which should shift nothing, yet its vacuum step lies 0.21 ± 0.05 V from that of the stack with no layer, for an unknown cause. So the zero of these shifts is unsure by about that much, and those from the blank were mostly more negative than the measured ones. This layer's mean shift is negative from the blank and positive from the stack with no layer, so the calculation doesn't show which way it moves a threshold.", "threshold_shift_of_all_cells_V": {"mean": -0.188, "standard_error": 0.069, "cells": 125, "mean_from_the_stack_with_no_layer": 0.022}, "r2SCAN": {"vacuum_step_hafnia_less_silica_eV": -1.477, "slab_gap_eV": 1.885, "highest_filled_state_shares": {"O": 0.95, "Si": 0.03, "Hf": 0.01, "V": 0.0, "Mg": 0.01}, "lowest_empty_state_shares": {"O": 0.26, "Si": 0.0, "Hf": 0.03, "V": 0.7, "Mg": 0.01}, "threshold_shift_V": 0.417, "largest_force_left_eV_per_angstrom": 0.257, "dopants": {"Mg": {"effective_coordination_number": 4.13, "oxygen_bond_angstrom": 1.997, "share_of_its_oxygens_on_Si": 0.56, "share_of_its_oxygens_on_Hf": 0.67}, "V": {"effective_coordination_number": 3.96, "oxygen_bond_angstrom": 1.744, "share_of_its_oxygens_on_Si": 0.2, "share_of_its_oxygens_on_Hf": 0.9}}, "Si_O_Si_bridges": 40, "oxygens_on_one_Si": 16, "O_O_bonds": 0}, "structure_from_the_learned_potentials": {"cell_angstrom": [10.5, 10.5, 28.0], "elements": "O O Si O O O O Si Si O O Si O O O Si O O Si Si Si O O Si O O O Si O O Si Si O O O O O Si Si O O O Si Si O O Si O O Si O O O O O O O O O Si O Si Si O O O O Si Si O O Si Hf O O O Hf Hf O O O Hf O Hf O Hf Hf O O Hf Hf O O O O Hf O O O O Hf Hf O Hf Hf O O O O O O O O O Hf Hf Hf Hf O O O O O Hf O O Hf O O O O Hf O O O Hf Hf O O O Hf O O O O O V O Mg V Mg O O O O", "tags": "10001011101011000110110111110011001110110101000100010101111001010000100011221212111121222222212221121212211211221112122212211111111212221122122111111111111", "positions_angstrom": [[0.721, 0.485, 13.406], [0.514, 7.755, 8.127], [7.578, 5.099, 6.166], [5.448, 2.96, 7.52], [3.081, 1.718, 12.882], [6.96, 9.418, 5.949], [8.061, 9.419, 13.204], [0.47, 3.991, 13.217], [2.959, 0.331, 9.72], [1.35, 4.02, 5.581], [1.142, 7.624, 11.943], [0.034, 3.964, 6.566], [0.85, 2.807, 12.234], [5.748, 9.548, 18.719], [3.249, 5.728, 5.812], [6.077, 6.374, 8.42], [7.47, 6.648, 5.592], [10.169, 6.058, 10.086], [1.585, 1.363, 12.302], [3.808, 7.034, 6.576], [7.36, 1.986, 11.457], [7.08, 3.458, 12.077], [5.039, 7.69, 5.747], [2.262, 4.769, 17.615], [4.164, 4.052, 9.74], [1.119, 0.359, 16.645], [8.738, 1.397, 11.941], [7.96, 3.705, 13.408], [6.71, 7.757, 7.853], [0.316, 5.029, 7.757], [7.925, 0.6, 9.322], [5.201, 10.17, 11.786], [4.504, 6.445, 7.95], [2.979, 3.756, 7.653], [0.318, 8.855, 18.534], [4.04, 10.112, 10.69], [1.277, 5.355, 12.79], [4.164, 3.02, 8.477], [2.357, 6.647, 12.429], [8.355, 7.499, 11.591], [4.05, 3.232, 5.329], [2.256, 6.063, 9.195], [5.555, 2.891, 5.914], [3.931, 0.972, 14.026], [9.461, 0.794, 8.76], [3.743, 1.508, 8.885], [9.966, 0.881, 7.23], [8.017, 9.847, 10.364], [0.534, 10.145, 6.918], [2.902, 4.169, 6.061], [2.411, 9.718, 8.657], [5.502, 6.177, 9.931], [6.595, 4.036, 5.401], [6.041, 1.04, 11.781], [0.008, 2.388, 6.954], [6.011, 8.208, 15.096], [6.048, 8.817, 11.634], [8.245, 2.316, 14.279], [3.436, 6.049, 11.415], [0.559, 6.25, 8.768], [9.084, 4.483, 6.0], [7.661, 8.936, 11.668], [1.488, 8.949, 7.571], [7.441, 2.053, 9.853], [8.576, 0.774, 6.42], [6.12, 1.372, 5.738], [6.996, 5.216, 7.701], [7.029, 0.372, 6.674], [3.792, 5.669, 9.861], [2.605, 8.134, 6.685], [6.599, 0.377, 8.299], [6.583, 7.89, 6.228], [10.213, 5.452, 15.822], [1.675, 8.527, 15.648], [6.517, 5.611, 22.663], [1.598, 0.363, 20.857], [4.084, 0.239, 18.388], [2.709, 9.11, 21.139], [0.458, 3.849, 14.789], [9.375, 3.861, 20.659], [9.378, 4.481, 12.838], [9.983, 6.536, 11.992], [8.22, 9.375, 19.141], [9.589, 3.431, 18.542], [4.075, 2.113, 22.627], [8.188, 8.198, 14.932], [0.123, 0.359, 22.244], [4.128, 0.364, 20.663], [9.324, 2.112, 22.618], [2.712, 2.112, 21.148], [7.959, 5.61, 21.135], [9.322, 5.615, 22.614], [6.519, 9.106, 22.664], [2.843, 0.011, 14.778], [1.266, 2.111, 22.671], [5.374, 0.357, 22.248], [4.126, 3.86, 20.664], [10.415, 6.896, 17.223], [10.087, 1.581, 18.254], [6.845, 3.858, 20.856], [9.133, 7.757, 18.488], [5.372, 7.358, 22.241], [2.424, 5.968, 18.791], [5.373, 3.859, 22.249], [7.961, 2.11, 21.141], [8.362, 5.628, 18.865], [3.834, 7.544, 16.699], [1.596, 3.861, 20.858], [7.044, 4.394, 14.522], [7.869, 8.586, 16.904], [9.373, 7.359, 20.652], [6.845, 0.359, 20.854], [4.512, 9.938, 16.573], [6.362, 3.914, 17.222], [7.226, 0.567, 18.384], [0.12, 3.86, 22.247], [3.868, 8.62, 14.941], [2.709, 5.612, 21.141], [1.265, 5.613, 22.665], [9.377, 0.364, 20.656], [7.902, 2.301, 19.117], [4.123, 7.358, 20.657], [6.518, 2.107, 22.667], [0.892, 0.306, 18.762], [4.658, 10.121, 13.348], [8.934, 4.122, 16.791], [5.743, 8.293, 17.165], [2.539, 1.519, 18.926], [2.704, 9.221, 18.87], [8.024, 6.292, 16.129], [3.546, 3.894, 17.504], [0.12, 7.36, 22.239], [5.461, 1.653, 18.477], [1.592, 7.361, 20.847], [4.075, 9.108, 22.614], [7.959, 9.109, 21.133], [6.651, 2.623, 15.607], [4.97, 1.893, 14.806], [6.843, 7.36, 20.846], [1.267, 9.107, 22.664], [1.928, 7.584, 17.628], [9.324, 9.111, 22.609], [4.074, 5.613, 22.619], [9.613, 6.807, 14.275], [1.798, 5.71, 16.328], [9.771, 9.666, 15.11], [0.988, 10.054, 15.213], [0.848, 4.06, 17.997], [9.158, 0.607, 13.595], [7.316, 5.373, 17.375], [4.941, 3.514, 18.708], [3.169, 7.313, 13.64], [7.389, 1.031, 16.511], [6.101, 6.42, 17.936], [1.787, 0.83, 10.771]]}, "structure_after_r2SCAN": {"cell_angstrom": [10.5, 10.5, 28.0], "elements": "O O Si O O O O Si Si O O Si O O O Si O O Si Si Si O O Si O O O Si O O Si Si O O O O O Si Si O O O Si Si O O Si O O Si O O O O O O O O O Si O Si Si O O O O Si Si O O Si Hf O O O Hf Hf O O O Hf O Hf O Hf Hf O O Hf Hf O O O O Hf O O O O Hf Hf O Hf Hf O O O O O O O O O Hf Hf Hf Hf O O O O O Hf O O Hf O O O O Hf O O O Hf Hf O O O Hf O O O O O V O Mg V Mg O O O O", "tags": "10001011101011000110110111110011001110110101000100010101111001010000100011221212111121222222212221121212211211221112122212211111111212221122122111111111111", "positions_angstrom": [[0.754, 0.821, 13.316], [0.514, 7.755, 8.127], [7.578, 5.099, 6.166], [5.448, 2.96, 7.52], [3.128, 2.021, 12.691], [6.96, 9.418, 5.949], [8.086, 9.702, 13.16], [0.555, 4.272, 13.164], [2.922, 0.369, 9.708], [1.35, 4.02, 5.581], [1.198, 7.869, 11.824], [0.034, 3.964, 6.566], [0.907, 3.12, 12.122], [5.91, 10.15, 18.577], [3.249, 5.728, 5.812], [6.077, 6.374, 8.42], [7.47, 6.648, 5.592], [10.17, 6.14, 10.1], [1.612, 1.656, 12.178], [3.808, 7.034, 6.576], [7.409, 2.204, 11.294], [7.2, 3.704, 11.859], [5.039, 7.69, 5.747], [2.457, 5.351, 17.513], [4.15, 4.072, 9.739], [1.112, 0.878, 16.493], [8.763, 1.598, 11.823], [8.016, 3.976, 13.227], [6.71, 7.757, 7.853], [0.316, 5.029, 7.757], [7.925, 0.672, 9.286], [5.223, 10.404, 11.729], [4.504, 6.445, 7.95], [2.979, 3.756, 7.653], [0.482, 9.446, 18.405], [3.984, 10.208, 10.736], [1.346, 5.671, 12.809], [4.164, 3.02, 8.477], [2.434, 6.945, 12.37], [8.351, 7.673, 11.669], [4.05, 3.232, 5.329], [2.249, 6.064, 9.188], [5.555, 2.891, 5.914], [3.967, 1.36, 13.895], [9.461, 0.794, 8.76], [3.743, 1.508, 8.885], [9.966, 0.881, 7.23], [8.024, 9.957, 10.355], [0.534, 10.145, 6.918], [2.902, 4.169, 6.061], [2.411, 9.718, 8.657], [5.521, 6.178, 9.926], [6.595, 4.036, 5.401], [6.054, 1.275, 11.585], [0.008, 2.388, 6.954], [6.046, 8.716, 15.051], [6.048, 9.029, 11.665], [8.292, 2.634, 14.156], [3.465, 6.226, 11.379], [0.559, 6.25, 8.768], [9.084, 4.483, 6.0], [7.661, 9.117, 11.681], [1.488, 8.949, 7.571], [7.497, 2.185, 9.69], [8.576, 0.774, 6.42], [6.12, 1.372, 5.738], [6.996, 5.216, 7.701], [7.029, 0.372, 6.674], [3.797, 5.701, 9.853], [2.605, 8.134, 6.685], [6.599, 0.377, 8.299], [6.583, 7.89, 6.228], [10.607, 5.864, 15.752], [1.78, 8.984, 15.595], [6.699, 6.266, 22.518], [1.78, 1.018, 20.712], [4.23, 0.832, 18.221], [2.891, 9.765, 20.994], [0.604, 4.137, 14.734], [9.557, 4.517, 20.514], [9.466, 4.756, 12.773], [10.046, 6.779, 11.96], [8.41, 10.009, 18.971], [9.688, 4.144, 18.412], [4.256, 2.768, 22.483], [8.245, 8.497, 14.858], [0.304, 1.015, 22.1], [4.31, 1.019, 20.518], [9.505, 2.768, 22.474], [2.894, 2.768, 21.003], [8.141, 6.266, 20.991], [9.504, 6.271, 22.47], [6.7, 9.761, 22.519], [2.886, 0.43, 14.676], [1.448, 2.766, 22.526], [5.555, 1.012, 22.103], [4.307, 4.515, 20.519], [10.545, 7.409, 17.101], [10.298, 2.31, 18.182], [7.026, 4.514, 20.712], [9.311, 8.325, 18.383], [5.554, 8.013, 22.097], [2.539, 6.526, 18.707], [5.555, 4.514, 22.104], [8.142, 2.765, 20.996], [8.512, 6.255, 18.723], [3.952, 8.057, 16.683], [1.777, 4.516, 20.713], [7.016, 4.673, 14.257], [8.003, 8.853, 16.831], [9.554, 8.015, 20.507], [7.027, 1.014, 20.709], [4.582, 10.437, 16.461], [6.481, 4.432, 17.021], [7.365, 1.182, 18.289], [0.302, 4.516, 22.102], [3.945, 9.043, 14.867], [2.891, 6.268, 20.997], [1.446, 6.268, 22.52], [9.558, 1.02, 20.512], [8.054, 2.961, 18.96], [4.305, 8.013, 20.513], [6.699, 2.762, 22.523], [1.016, 0.938, 18.624], [4.74, 10.499, 13.302], [9.053, 4.867, 16.656], [5.844, 8.776, 17.116], [2.677, 2.105, 18.731], [2.859, 9.829, 18.766], [7.526, 6.666, 15.719], [3.713, 4.448, 17.454], [0.302, 8.015, 22.094], [5.6, 2.261, 18.316], [1.774, 8.016, 20.702], [4.257, 9.764, 22.469], [8.141, 9.765, 20.989], [6.663, 3.051, 15.457], [4.983, 2.321, 14.659], [7.025, 8.015, 20.701], [1.448, 9.763, 22.519], [2.051, 8.186, 17.573], [9.506, 9.766, 22.464], [4.255, 6.268, 22.474], [9.714, 7.117, 14.288], [2.087, 6.277, 16.191], [9.848, 9.996, 15.022], [1.032, 10.48, 15.111], [0.955, 4.722, 17.704], [9.173, 0.897, 13.515], [7.346, 5.928, 17.181], [5.16, 4.143, 18.602], [3.23, 7.716, 13.535], [7.497, 1.502, 16.397], [6.154, 6.898, 17.958], [1.748, 0.989, 10.694]]}, "run_times": ["melt and quench of 2 cells with the learned potential PET-MAD, 64 runs (155 atoms): 1,816 to 5,618 s each on 4 vCPUs (AMD EPYC, Intel Xeon).", "r²SCAN relaxation, 128 runs (155 atoms): 90 to 798 s each on 16 vCPUs (AMD EPYC, Intel Xeon).", "HSE06 single point, 4 runs (155 atoms): 434 to 780 s each on 16 vCPUs (AMD EPYC)."]}